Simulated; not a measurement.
{"property": "formation energy and charge levels of a defect in a 2D semiconductor or insulator", "host": "monolayer GaS (GaSe type)", "formula": "GaS", "defect": "Rh on a site of Ga", "symbol": "Rh_Ga", "series": ["Atoms on a site of Ga, in monolayer GaS, with what is put in changing", "Monolayers with Rh on the site of a cation, with the host changing"], "method": "Plane-wave PAW DFT in our DFT code, on a free-standing monolayer that repeats only in its plane, with no symmetry and no vibrations. r²SCAN+rVV10 made 92 rough relaxations in a cell of 48 sites at one k-point, from different sites, remade bonds, random moves and net spins, and from the lowest neutral shapes among 120 relaxations in a learned potential. The search had no starts from the learned potential PET-MAD. In 3,051 other cases its starts gave a neutral form over 0.1 eV (4% of a typical gap) below the other first starts' in 1.0%, and such a form of another defect in 2.4%. That test covered only neutral states. r²SCAN+rVV10 relaxed the lowest few at each charge in the main cell of 144 sites at Γ, and HSE06, which has no dispersion here, relaxed the lowest few of those, and each charge's shape at the next. r²SCAN+rVV10 also tried HSE06's lowest. rev-vdW-DF2 relaxed only r²SCAN+rVV10's lowest, or failing that HSE06's. Each of these three functionals has its own lattice, which is held. Forces were brought under 0.025 eV/Å. The charges from −2 to +2 were tried. The screened hybrid is a single point on HSE06's structure. It is r²SCAN with a share of exact exchange that follows the sheet's calculated screening, from 15% at short range to 100% at long range. Spin–orbit coupling is only in the values that name it, which are single points with any moment along the normal. Each listed charge's lowest state in the main cell was tested by our DFT code's search for lower electronic states. A charged cell is corrected to a lone defect by our own form of the dielectric-slab correction (after Komsa and others, Phys. Rev. X 4, 031044), with r²SCAN+rVV10's static polarisabilities and the far atoms' potentials. VASP 6.6.1 repeated r²SCAN+rVV10's structures as single points.", "lab_check_and_known_error": "This kind missed its lab check for levels, sites and ionisation energies, and passed it for the type of doping. The levels were measured by tunnelling in Mo and W dichalcogenides on substrates, while these sheets are free, and are themselves uncertain by 0.1 to 0.35 eV. With spin–orbit shifts added, HSE06's one-electron levels missed 21 measured depths by 0.30 eV on average (14% of the gap, against a mark of 10%), mostly by being shallower, and ordered 87% of clearly different pairs rightly. Its charge transition levels missed 12 by 0.29 eV (15%), the screened hybrid's by 0.27 (14%), and both ordered only 55% rightly. HSE06 had the measured type of doping in 24 of 26 cases, and the site, shape or spin in 10 of 14, some of them measured on thicker crystals, and two hosts' ionisation energies missed by 3% on average. Before doubtful measurements were set aside those were 25 of 29, 10 of 15 and, for three hosts, 6%. No formation energy was checked against a measurement. In r²SCAN+rVV10, and mostly in Mo and W dichalcogenides, a cell about twice as large moved formation energies and levels by 0.02 eV on average (under 1% of the mean energy or gap), though a shallow carrier's can move by 0.2. In that functional VASP repeated 49 formation energies to 0.02 eV on average (0.7% of their mean size), and 99 levels to under 0.01 eV (0.3% of the gap). In 59 cases from across this kind, a search with three times the starts found an HSE06 state that was over 0.1 eV lower (4% of a typical gap) at 10 of 195 charges, by up to 0.85 eV, though at none in a Mo or W dichalcogenide.", "definitions": "A defect counts as named while its guests stay near their sites and no other atom leaves its own by most of a bond. Other defects of the same atoms, such as swaps, weren't searched in full. Charge transition levels are thermodynamic, between the lowest shapes and spins found at each charge, and include the weakly screened energy of charging a sheet in vacuum. Of the band gaps, only the screened hybrid's and G₀W₀'s have that energy too, so a level just beyond another method's edge (a negative depth) can be inside a free sheet's gap. The screened hybrid's depths can be a few tenths of an eV too large, as its gap is mostly wider than G₀W₀'s and lacks spin–orbit coupling. A substrate or a dielectric would narrow the gap, and make donors and acceptors shallower. A carrier spreads over the cell if its mean weight on the outer half of the atoms is over 60% of that on all. A charge that is only such a carrier isn't counted, and a method that doesn't hold a charge has no value for its levels. A defect that is positive at mid-gap acts as a donor, and one that is negative as an acceptor, while a neutral one may still be a deep trap. There two charges are given where a level lies within 0.1 eV, and a neutral defect's spread carrier counts as given up. The screening length is 2π times the in-plane polarisability. One-electron levels are Kohn–Sham eigenvalues above that method's valence band, aligned by the far atoms with no charge correction. They're among the ten bands on either side of the last filled one, less those that spread over the cell. Without spin or spin–orbit coupling each holds two electrons. HSE06's solid reservoirs have r²SCAN+rVV10's cells, which are scaled to its own minimum unless they hold layers, chains or molecules. In a limit that is rich in one of the host's elements, the monolayer sets the other's, and no further compound is considered. A method in which the monolayer is unstable against its elements has no such limits. Heights count from the bent sheet, and nearest atoms are in Å from the defect's middle, with z along the normal. Moments are Hirshfeld's. A small v is a vacancy.", "notes": ["HSE06 suits metals poorly, so its formation energies that rest on metallic Rh are less sure, though the levels don't rest on that. In HSE06, r²SCAN+rVV10 and rev-vdW-DF2 that metal has a cohesion of about 4.4, 5.8 and 6.1 eV an atom.", "In HSE06 the level to the charge +2 lies well inside the valence band, and isn't listed.", "In HSE06 the charge +1 is stable over less than 0.15 eV, which is within the method's error."], "host_values": {"lattice_constants_Å": {"HSE06": [3.598], "r²SCAN+rVV10": [3.577], "rev-vdW-DF2": [3.61]}, "bonds_in_HSE06_Å": {"Ga–S": [2.33], "Ga–Ga": [2.46]}, "band_gap_eV": {"HSE06": 3.24, "screened hybrid": 4.29, "r²SCAN+rVV10": 2.81, "rev-vdW-DF2": 2.43, "r²SCAN+rVV10 with spin–orbit coupling": 2.8, "G₀W₀ from r²SCAN, on HSE06's structure": 4.25}, "valence_band_from_the_vacuum_eV": {"HSE06": -6.78, "screened hybrid": -7.34, "r²SCAN+rVV10": -6.49, "rev-vdW-DF2": -6.45, "r²SCAN+rVV10 with spin–orbit coupling": -6.49}, "static_screening_length_in_r²SCAN+rVV10_Å": 32.8, "carriers_trapped_by_the_perfect_sheet": {"about": "In the same cells and methods, the sheet with no defect was searched for a pair of holes or of electrons that traps itself, from joined atoms and broken bonds, and in HSE06 for a single carrier, from a few distortions. A positive depth means that they are lower trapped than in the band, and a negative one that the state is metastable. No barrier to trapping was calculated, and none of this was checked against a measurement.", "states": [{"carriers": "two electrons", "structure_in_HSE06": "Of the host's atoms, these have drawn together: Ga–Ga from 4.36 to 2.71 Å. Of the host's atoms, these have drawn apart: Ga–S from 2.33 to 3.26 Å and Ga–S from 2.33 to 3.27 Å.", "transition": "(0/-2)", "below_the_conduction_band_eV": {"HSE06": -0.64, "screened hybrid": -0.13, "r²SCAN+rVV10": -0.77}}, {"carriers": "a hole", "structure_in_HSE06": "No bond is made or broken. The largest moment is 0.12 μB, on Ga.", "transition": "(+1/0)", "above_the_valence_band_eV": {"HSE06": -0.27, "screened hybrid": 0.25}}, {"carriers": "two holes", "structure_in_HSE06": "Of the host's atoms, these have drawn apart: Ga–Ga from 2.46 to 4.32 Å.", "transition": "(+2/0)", "above_the_valence_band_eV": {"HSE06": -0.43, "screened hybrid": 0.01, "r²SCAN+rVV10": -0.83}}]}, "formation_energy_eV_per_formula_unit": {"HSE06": -1.55, "r²SCAN+rVV10": -1.46, "rev-vdW-DF2": -1.28}}, "formation_energy_when_neutral_eV": {"from fcc Rh and solid Ga (Cmce)": {"HSE06": 1.93, "r²SCAN+rVV10": 2.38, "rev-vdW-DF2": 2.39, "r²SCAN+rVV10 in VASP": 2.37}, "on the two limits": "They are lower bounds, since a guest's own compounds with the host's elements may form first, which can raise them by several eV.", "Ga-rich, with Rh from fcc Rh": {"HSE06": 1.93, "r²SCAN+rVV10": 2.38, "rev-vdW-DF2": 2.39}, "S-rich, with Rh from fcc Rh": {"HSE06": 0.38, "r²SCAN+rVV10": 0.92, "rev-vdW-DF2": 1.11}}, "charge_with_the_Fermi_level_at_mid_gap": {"HSE06": "0", "screened hybrid": "0", "r²SCAN+rVV10": "0", "rev-vdW-DF2": "0"}, "charges_stable_within_the_gap": {"HSE06": [1, 0, -1], "screened hybrid": [1, 0, -1, -2]}, "charge_transition_levels": [{"transition": "(+1/0)", "from_the_vacuum_eV": {"HSE06": -6.72, "screened hybrid": -6.83, "r²SCAN+rVV10": -6.57, "rev-vdW-DF2": -6.46, "r²SCAN+rVV10 with spin–orbit coupling": -6.57, "r²SCAN+rVV10 in VASP": -6.57}, "above_the_valence_band_eV": {"HSE06": 0.06, "screened hybrid": 0.51, "r²SCAN+rVV10": -0.08, "rev-vdW-DF2": -0.02, "r²SCAN+rVV10 with spin–orbit coupling": -0.08}, "below_the_conduction_band_eV": {"HSE06": 3.18, "screened hybrid": 3.79, "r²SCAN+rVV10": 2.88, "rev-vdW-DF2": 2.45, "r²SCAN+rVV10 with spin–orbit coupling": 2.88}}, {"transition": "(0/-1)", "from_the_vacuum_eV": {"HSE06": -4.91, "screened hybrid": -4.94, "r²SCAN+rVV10": -4.86, "rev-vdW-DF2": -5.03, "r²SCAN+rVV10 with spin–orbit coupling": -4.86, "r²SCAN+rVV10 in VASP": -4.87}, "above_the_valence_band_eV": {"HSE06": 1.86, "screened hybrid": 2.4, "r²SCAN+rVV10": 1.63, "rev-vdW-DF2": 1.42, "r²SCAN+rVV10 with spin–orbit coupling": 1.63}, "below_the_conduction_band_eV": {"HSE06": 1.37, "screened hybrid": 1.89, "r²SCAN+rVV10": 1.18, "rev-vdW-DF2": 1.01, "r²SCAN+rVV10 with spin–orbit coupling": 1.17}}, {"transition": "(-1/-2)", "from_the_vacuum_eV": {"HSE06": -3.45, "screened hybrid": -3.46, "r²SCAN+rVV10": -3.5, "rev-vdW-DF2": -3.76, "r²SCAN+rVV10 with spin–orbit coupling": -3.5, "r²SCAN+rVV10 in VASP": -3.51}, "above_the_valence_band_eV": {"HSE06": 3.33, "screened hybrid": 3.87, "r²SCAN+rVV10": 2.99, "rev-vdW-DF2": 2.68, "r²SCAN+rVV10 with spin–orbit coupling": 2.99}, "below_the_conduction_band_eV": {"HSE06": -0.09, "screened hybrid": 0.42, "r²SCAN+rVV10": -0.19, "rev-vdW-DF2": -0.26, "r²SCAN+rVV10 with spin–orbit coupling": -0.19}}], "agreement_of_the_methods": "HSE06, r²SCAN+rVV10 and rev-vdW-DF2 agree on the sign of the formation energy from the elements, and span 0.46 eV, or 19% of the largest. HSE06, screened hybrid, r²SCAN+rVV10 and rev-vdW-DF2 agree on its charge at mid-gap. From the vacuum, the 4 functionals' (+1/0) levels span 0.37 eV, or 11% of HSE06's gap. From the vacuum, the 4 functionals' (0/-1) levels span 0.17 eV, or 5% of HSE06's gap. From the vacuum, the 4 functionals' (-1/-2) levels span 0.31 eV, or 10% of HSE06's gap.", "states": [{"charge": 1, "method": "HSE06", "net_spin_μB": 1, "structure": "One Rh lies 0.12 Å outwards and 0.16 Å sideways from a site of Ga, with 3 S at 2.23 and 2.25 (×2) Å and 1 Ga at 2.56 Å.", "largest_moments_μB": ["Rh 0.60", "S 0.11", "S 0.11"], "Bader_charges_e": ["Rh +0.27"], "one_electron_levels_in_the_gap_eV": {"HSE06": ["0.97: up, empty, 46% on S, 42% on Rh, 12% on Ga", "1.83: up, empty, 45% on S, 30% on Ga, 26% on Rh", "1.18: down, empty, 44% on Rh, 43% on S, 13% on Ga", "1.21: down, empty, 49% on Rh, 39% on S, 13% on Ga", "1.94: down, empty, 44% on S, 30% on Ga, 26% on Rh"], "r²SCAN+rVV10 with spin–orbit coupling": ["0.39: empty", "0.58 (×2): empty", "1.36: empty", "1.46: empty"]}, "charge_correction_eV": 0.78, "nearest_atoms": ["Rh 0.00 0.00 1.35", "S 1.81 -1.05 2.14", "S 0.24 2.07 2.21", "S -1.67 -1.24 2.20", "Ga 0.14 -0.08 -1.20", "Ga -1.69 3.08 1.23", "Ga -3.51 -0.07 1.23"], "next_states_found": [{"higher_by_eV": {"HSE06": 0.32}, "net_spin_μB": 3, "structure": "One Rh lies 0.16 Å outwards and 0.06 Å sideways from a site of Ga, with 3 S at 2.30 Å and 1 Ga at 2.48 Å."}]}, {"charge": 0, "method": "HSE06", "net_spin_μB": 2, "structure": "One Rh lies 0.15 Å outwards from a site of Ga, with 3 S at 2.31 Å and 1 Ga at 2.48 Å.", "largest_moments_μB": ["Rh 1.30", "S 0.15", "S 0.15", "S 0.15"], "Bader_charges_e": ["Rh +0.23"], "one_electron_levels_in_the_gap_eV": {"HSE06": ["0.01 (×2): up, filled, 62% on S, 27% on Ga, 12% on Rh", "2.13: up, empty, 44% on S, 29% on Ga, 28% on Rh", "0.01 (×2): down, filled, 64% on S, 34% on Ga", "2.05 (×2): down, empty, 51% on Rh, 33% on S, 16% on Ga", "2.45: down, empty, 40% on S, 32% on Rh, 28% on Ga"], "r²SCAN+rVV10 with spin–orbit coupling": ["0.03 (×2): filled", "0.22: filled", "0.25: filled", "1.33: empty", "1.38: empty", "1.63: empty", "1.92: empty"]}, "nearest_atoms": ["Rh 0.00 0.00 1.44", "Ga 0.00 0.00 -1.05", "S 1.87 -1.08 2.24", "S 0.00 2.16 2.25", "S -1.87 -1.08 2.25"], "next_states_found": [{"higher_by_eV": {"HSE06": 0.17}, "net_spin_μB": 0, "structure": "One Rh lies 0.31 Å outwards and 0.30 Å sideways from a site of Ga, with 3 S at 2.25 (×2) and 2.27 Å and 1 Ga at 2.45 Å. Around a taken site of Ga, Ga–S has closed from 4.09 to 3.54 Å."}]}, {"charge": -1, "method": "HSE06", "net_spin_μB": 1, "structure": "One Rh lies 0.28 Å outwards and 0.22 Å sideways from a site of Ga, with 3 S at 2.30 (×2) and 2.37 Å and 1 Ga at 2.38 Å.", "largest_moments_μB": ["Rh 0.69", "S 0.10"], "Bader_charges_e": ["Rh +0.05"], "one_electron_levels_in_the_gap_eV": {"HSE06": ["0.04: up, filled, 61% on S, 36% on Ga", "0.23: up, filled, 57% on S, 33% on Ga, 10% on Rh", "0.26: up, filled, 54% on S, 29% on Ga, 17% on Rh", "0.74: up, filled, 47% on Rh, 40% on S, 12% on Ga", "0.87: up, filled, 47% on S, 40% on Rh, 12% on Ga", "2.88: up, empty, 40% on S, 31% on Rh, 29% on Ga", "0.03: down, filled, 62% on S, 35% on Ga", "0.06: down, filled, 61% on S, 36% on Ga", "0.30: down, filled, 52% on S, 29% on Ga, 19% on Rh", "0.34: down, filled, 48% on S, 27% on Rh, 25% on Ga", "0.88: down, filled, 49% on Rh, 38% on S, 13% on Ga", "2.88: down, empty, 43% on Rh, 32% on S, 25% on Ga", "3.06: down, empty, 38% on S, 32% on Rh, 30% on Ga"], "r²SCAN+rVV10 with spin–orbit coupling": ["0.00: filled", "0.04 (×3): filled", "0.08: filled", "0.30: filled", "0.39: filled", "0.44: filled", "0.50: filled", "0.99: filled", "1.06: filled", "1.13: filled", "2.13: empty", "2.30: empty", "2.48: empty"]}, "charge_correction_eV": 0.77, "nearest_atoms": ["Rh 0.00 0.00 1.61", "Ga 0.15 -0.09 -0.76", "S 0.31 2.18 2.28", "S -1.73 -1.36 2.28", "S 1.97 -1.14 2.28", "Ga -3.41 -0.16 1.29", "Ga -1.57 3.03 1.29", "Ga 1.97 -3.21 1.32", "Ga 3.77 -0.10 1.32"], "next_states_found": [{"higher_by_eV": {"HSE06": 0.21}, "net_spin_μB": 3, "structure": "One Rh lies 0.11 Å outwards from a site of Ga, with 3 S at 2.38 Å and 1 Ga at 2.49 Å."}]}, {"charge": -2, "method": "HSE06", "net_spin_μB": 0, "structure": "One Rh lies 0.23 Å outwards and 0.31 Å sideways from a site of Ga, with 3 S at 2.25, 2.36 and 2.49 Å and 2 Ga at 2.36 and 2.49 Å. Around a taken site of Ga, Ga–S has closed from 4.09 to 3.59 Å. Of the host's atoms, these have drawn apart: Ga–S from 2.33 to 3.20 Å.", "Bader_charges_e": ["Rh -0.16"], "one_electron_levels_in_the_gap_eV": {"HSE06": ["0.01: filled, 61% on S, 36% on Ga", "0.13: filled, 59% on S, 35% on Ga, 6% on Rh", "0.26: filled, 60% on S, 33% on Ga, 7% on Rh", "0.33: filled, 49% on S, 26% on Ga, 25% on Rh", "0.51: filled, 43% on S, 36% on Rh, 21% on Ga", "1.00: filled, 49% on Rh, 37% on S, 14% on Ga", "1.13: filled, 46% on S, 27% on Rh, 26% on Ga", "3.09: empty, 38% on S, 34% on Rh, 28% on Ga"], "r²SCAN+rVV10 with spin–orbit coupling": ["0.02 (×2): filled", "0.07 (×2): filled", "0.15 (×2): filled", "0.27 (×2): filled", "0.51 (×2): filled", "0.72 (×2): filled", "1.19 (×2): filled", "1.26 (×2): filled", "2.46 (×2): empty"]}, "charge_correction_eV": 3.09, "nearest_atoms": ["Rh 0.00 0.00 1.57", "Ga -0.07 -0.16 -0.79", "S 1.68 -1.41 2.08", "S -0.43 2.10 2.54", "S -1.98 -1.26 2.39", "Ga 1.39 2.03 1.15", "Ga 3.49 -0.32 1.23", "Ga -1.97 -3.28 1.35", "Ga -3.73 -0.23 1.38"], "next_states_found": [{"higher_by_eV": {"HSE06": 0.14}, "net_spin_μB": 2, "structure": "One Rh lies 0.18 Å outwards and 0.21 Å sideways from a site of Ga, with 1 Ga at 2.41 Å and 3 S at 2.41 Å."}]}], "lowest_neutral_shapes_of_the_search": [{"method": "r²SCAN+rVV10, roughly, in the small cell", "above_the_lowest_eV": 0.0, "net_spin_μB": 2, "structure": "One Rh lies 0.13 Å outwards from a site of Ga, with 3 S at 2.30 Å and 1 Ga at 2.46 Å."}, {"method": "r²SCAN+rVV10, roughly, in the small cell", "above_the_lowest_eV": 0.57, "net_spin_μB": 0, "structure": "One Rh lies 0.44 Å inwards and 0.36 Å sideways from a site of Ga, with 4 S at 2.31 (×2), 2.47 and 2.67 Å and 1 Ga at 2.36 Å. Around a taken site of Ga, S–S has closed from 3.58 to 3.07 Å. The sheet bends by 0.2 Å across the cell."}], "run_times": ["r²SCAN+rVV10 single point in our DFT code (48 atoms): 14 s on 4 vCPUs (AMD EPYC).", "r²SCAN+rVV10 rough relaxations of the search, up to eight in turn, in our DFT code, 23 runs (48 atoms): 55 to 1,560 s each on 4 vCPUs (AMD EPYC 9755, AMD EPYC 9845).", "relaxations with a learned potential, and not DFT (48 atoms): 5 s on one shared H100.", "r²SCAN+rVV10 single point in our DFT code, 6 runs (144 atoms): 38 to 249 s each on 16 vCPUs (AMD EPYC, AMD EPYC 9755).", "r²SCAN+rVV10 relaxation in our DFT code, 12 runs (144 atoms): 187 to 444 s each on 16 vCPUs (AMD EPYC 9755).", "HSE06 single point in our DFT code (144 atoms): 14 s on one H200.", "HSE06 relaxation in our DFT code, 18 runs (144 atoms): 13 to 70 s each on one H100.", "HSE06 search for a lower electronic state in our DFT code, 6 runs (144 atoms): 35 to 89 s each on one H100.", "screened hybrid single point in our DFT code (144 atoms): 35 s on one H200.", "screened hybrid single point with a search for a lower electronic state in our DFT code, 5 runs (144 atoms): 48 to 149 s each on one H100.", "rev-vdW-DF2 single point in our DFT code (144 atoms): 43 s on 16 vCPUs (AMD EPYC).", "rev-vdW-DF2 relaxation with a search for a lower electronic state in our DFT code, 5 runs (144 atoms): 167 to 668 s each on 16 vCPUs (AMD EPYC 9755).", "r²SCAN+rVV10 search for a lower electronic state in our DFT code, 5 runs (144 atoms): 482 to 1,180 s each on 16 vCPUs (AMD EPYC 9755).", "r²SCAN+rVV10 spin–orbit single point in our DFT code (144 atoms): 12 s on one H200.", "r²SCAN+rVV10 spin–orbit single point with a search for a lower electronic state in our DFT code, 4 runs (144 atoms): 19 to 78 s each on one H100."]}